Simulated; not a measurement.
{"material": "amorphous Zr₇₀Cu₃₀", "nominal_atomic_percent": {"Cu": 30.0, "Zr": 70.0}, "how_its_cells_were_made": "The learned potential PET-MAD-S 1.6 cooled 6 melts of about 100 atoms (starting temperature 1800 to 2000 K) at 14 to 16 K/ps, with its pressure corrected to DFT's, to 45% of their starting temperature, and then to 300 K in a few ps. VASP, in r²SCAN at one k-point, without spin, then relaxed each glass's atoms and volume at 0 K. So fast a quench leaves more disorder than a real glass has, and the composition may really crystallise or unmix.", "cell": "Number 1 of 6. One cell's values scatter about the glass's.", "atoms_in_the_cell": {"Cu": 30, "Zr": 70}, "structure": {"method": "A learned potential's quench, relaxed in r²SCAN by VASP.", "cubic_cell_side_angstrom": 12.545, "positions_angstrom": {"Cu": [[4.04, 3.53, 8.83], [11.18, 9.26, 5.2], [12.53, 4.81, 5.69], [5.38, 3.0, 2.33], [11.51, 5.59, 1.5], [3.74, 1.01, 2.29], [0.7, 6.75, 8.71], [0.56, 0.32, 5.79], [1.38, 2.72, 5.29], [7.79, 2.65, 2.16], [6.93, 0.5, 8.93], [1.94, 8.07, 3.48], [11.17, 12.39, 4.25], [11.39, 1.2, 1.94], [5.69, 7.35, 5.22], [7.74, 5.85, 5.2], [0.32, 9.32, 9.07], [3.22, 1.68, 12.46], [4.98, 3.35, 11.56], [1.08, 9.27, 1.56], [4.24, 11.79, 12.48], [0.11, 6.4, 3.76], [3.51, 6.06, 9.16], [3.54, 6.74, 6.71], [4.64, 7.88, 10.62], [11.99, 7.76, 0.28], [9.9, 4.07, 5.65], [1.64, 1.28, 10.69], [6.37, 3.07, 9.39], [0.81, 3.01, 9.12]], "Zr": [[10.69, 8.36, 7.79], [3.42, 12.44, 5.12], [7.03, 4.47, 0.37], [0.43, 2.59, 0.32], [9.21, 5.08, 2.95], [5.42, 4.92, 6.8], [8.67, 0.14, 1.67], [5.57, 10.42, 10.44], [5.56, 1.65, 6.95], [4.6, 11.35, 7.71], [2.45, 4.1, 11.0], [1.65, 12.11, 0.57], [8.41, 3.26, 7.72], [6.16, 0.58, 3.61], [4.58, 1.03, 10.13], [2.98, 8.67, 8.53], [10.44, 6.56, 5.41], [12.46, 3.84, 3.22], [4.45, 7.98, 2.77], [9.32, 9.61, 0.48], [3.7, 10.91, 2.8], [10.99, 8.14, 2.7], [5.8, 5.45, 3.14], [12.19, 5.22, 11.36], [2.01, 4.61, 7.39], [3.39, 9.17, 0.22], [7.8, 7.86, 3.09], [11.11, 2.69, 10.33], [1.36, 10.72, 7.05], [8.18, 8.61, 5.94], [0.18, 10.02, 11.65], [7.84, 10.63, 8.08], [10.88, 7.49, 10.41], [0.8, 10.39, 4.07], [0.82, 7.65, 6.14], [8.05, 2.11, 11.26], [7.16, 3.27, 4.8], [3.96, 2.92, 4.76], [10.07, 3.3, 0.73], [2.85, 3.56, 1.82], [5.77, 8.25, 7.95], [4.17, 5.95, 0.26], [1.54, 6.32, 1.29], [9.26, 6.65, 0.35], [10.8, 11.41, 6.74], [7.96, 11.81, 11.37], [1.11, 0.93, 3.23], [9.63, 0.69, 8.8], [9.04, 4.94, 10.39], [7.91, 8.3, 10.37], [8.21, 0.3, 5.91], [1.8, 7.43, 10.95], [3.54, 9.16, 5.58], [2.6, 11.12, 10.24], [11.54, 11.08, 1.8], [6.39, 10.57, 1.43], [6.33, 7.58, 0.36], [9.86, 2.06, 3.92], [5.89, 1.15, 0.52], [10.27, 10.46, 9.88], [11.23, 5.07, 8.16], [5.93, 5.6, 10.01], [10.98, 0.19, 11.86], [11.66, 2.24, 6.84], [2.46, 1.4, 7.66], [9.08, 10.58, 3.77], [2.75, 5.58, 4.32], [12.54, 0.03, 9.12], [6.11, 10.4, 4.87], [8.23, 6.38, 7.84]]}}, "density": {"method": "The volume that VASP's r²SCAN gave after the learned potential's quench.", "known_error": "Against 31 measured amorphous metals it was 3% high on average, and its root-mean-square error in a change was 9%.", "g_per_cm3": 6.98}, "resistivity": {"method": "Calculated by the Kubo–Greenwood formula, in r²SCAN without spin, by our plane-wave PAW DFT code, at 500 eV on a shifted 3×3×3 mesh. The formula's delta function is broadened to a half-width of 0.1 eV at 1/e of its height. The conductivity is averaged over the axes. The structure is VASP's relaxed one, with no thermal motion, so the temperature enters only by the Fermi function. Spin–orbit coupling, localisation beyond the cell, and a real sample's impurities, voids and surfaces are left out.", "known_error": "It narrowly missed our bar on 93 measured amorphous metals with under 40% of Mn, Fe and Co. It was about 10% low on average, and the root-mean-square error of the logarithm was 26% (32% among films), against 53% for one constant. By a split made afterwards, the 71 that are based on transition metals give 21% against 28%, with 83% of clearly different pairs in the right order, where our bar is 85%. All ten that measure over 300 µΩ cm came out at 0.4 to 0.7 of that. Only one of the 93 held nitrogen, and none was a boride or phosphide of an early transition metal.", "cautions": ["Some of these results are doubtful; see the notes after them."], "at_300_k_microohm_cm": 171.0, "at_other_broadenings_microohm_cm": {"0.05 eV": 184.0, "0.2 eV": 161.0, "0.4 eV": 152.0}, "notes_on_the_results": {"cautions": ["In this cell, the program found no broadening at which the conductivity is level at 300 K.", "Among the checked alloys that were calculated at 100 to 200 µΩ cm, one constant did as well as this method (22%), so a small difference from another such alloy may not be real."]}}, "density_of_states": {"method": "Our sums over the same levels, in r²SCAN without spin, by our plane-wave PAW DFT code, each broadened by exp(−x²/s²) with s = 0.15 eV, and counting both spins.", "known_error": "It wasn't checked against measurements. A measured Sommerfeld coefficient is larger than the bare one, by the electrons' coupling to vibrations and spins.", "at_the_fermi_level_per_ev_and_atom": 0.94}, "run_times": ["r²SCAN ground state and Kubo–Greenwood sums in our DFT code (100 atoms): 406 s on 16 vCPUs (AMD EPYC)."]}